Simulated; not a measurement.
{"stack_from_the_bottom_up": "Mo(110) | about 7.5 C atoms per nm² | Ru(0001)", "subject": "The electrical resistance and the adhesion of a join that holds foreign atoms, such as an etch, a precursor or the air leaves, as at the floor of a via in a chip's wiring.", "series": ["Mo(110) | about 7.5 C atoms per nm² | another conductor (what changes is that conductor, and with it the match of the lattices)", "Ru(0001) | about 7.5 C atoms per nm² | another conductor (what changes is that conductor, and with it the match of the lattices)", "About 7.5 foreign atoms per nm² between Mo(110) and Ru(0001) (what changes is their element)"], "method": {"structure": "Plane-wave PAW r²SCAN in our DFT code, at 0 K, with a smooth cutoff centred on 450 eV and no spin–orbit coupling. The slab has 150 atoms and 97 Å², with vacuum beyond it and a dipole correction. Its crystals share one plane lattice, at which each bulk was relaxed along the normal. Each lead's outer planes keep that bulk's spacing, and the upper ones move as one block. The rest was relaxed with 10 k-points in the plane and 0.2 eV of Gaussian smearing, without spin.", "search": "The learned potentials PET-MAD-XS and PET-MAD proposed forms, in 2,970 relaxations and short anneals. Those varied each crystal's translation and twin, the foreign atoms' places, and the number of each lead's atoms at its face (by whole formula units), which come from or go to its bulk. The first, independent searches ended 0.09, 0.10, 0.22 and 0.25 J/m² over PET-MAD's lowest, and others went on from their forms, so a lower one may well exist. r²SCAN relaxed 14 forms, and the lowest that kept both leads' crystals whole is given. The faces, their orientation and the repeat were chosen, and the foreign atoms were kept at the join and from forming a gas's molecules, so their loss wasn't tried.", "resistance": "Landauer transmission at zero bias between two semi-infinite perfect crystals, from plane-wave PAW DFT in our DFT code, in r²SCAN, PBEsol and LAK (the meta-GGA of Lebeda, Aschebrock and Kümmel), all on one structure. The junction's potential comes from a slab of 310 atoms, with about 15 Å or more of each crystal, k-points that span 38 Å or more, a Gaussian smearing of 0.1 eV and no search for lower electronic states. Each crystal's potential comes from a bulk run of its own. The plane waves fade out smoothly around 450 eV in r²SCAN, 390 eV in PBEsol and 570 eV in LAK. The conductance per area, G, is averaged over the electrons' energies at 300 K, with the atoms at rest, and is summed over 50 inequivalent k-points in r²SCAN, on a fixed mesh of 12×8. With G₁ and G₂ the perfect crystals' ballistic conductances, the specific resistance is 1/G − (1/G₁ + 1/G₂)/2, a formula that takes the arriving electrons' directions to be randomised. 1 fΩ m² is 10⁻¹⁵ Ω m².", "adhesion": "The work of separation is the least that was found for a cut at the join, with the foreign atoms free to take any place on either face, so a fast crack may need more. The leads' atoms only relax after each such move, though that can rebuild a face. None comes from or goes to the bulk on parting, so the faces keep any vacancies of the join. The potentials relaxed 697 partings, and r²SCAN their best 6. Those came from two independent searches, whose works differed by 0.05 J/m² (1.0%). They tried other places for the foreign atoms only in cuts that ran among them or within about a plane of the nearest, though then from any depth, and only relaxed the other cuts. Since that had left out the cut between the two conductors, two more searches tried other places there too, in 870 partings. r²SCAN relaxed 5 of those, and the lowest is given, as it needs 0.23 J/m² (4.9%) less on the relaxations' k-points. The other search of that cut ended 0.01 J/m² higher. Each half keeps the stack's plane lattice, and was shaken and relaxed by r²SCAN, with no other search for reconstructions. The energies are single points with 18 k-points and 0.15 eV of smearing, extrapolated to none, each with a search for lower electronic states, which tries other magnetic orders in r²SCAN only. PBEsol and RPBE use r²SCAN's structures, scaled evenly to their own mean volume of the two leads."}, "checks_and_errors": {"resistance": "This method missed its lab check. On sharp joins of 27 pairs of elemental metals, the main method differed from the resistances measured in cold, mostly sputtered multilayers by a factor of 1.8 on average, with 16 too high, and several off by over threefold. A magnet counted by a quarter of the sum of its two spins' resistances. Without the 4 pairs that mix most in those samples the mean factor was 1.6. Where two pairs' measurements differ by over 75%, it ordered them rightly 83% of the time. Through a layer of h-BN it was many orders of magnitude under the one measurement, whose transferred sheet may not have been in clean contact. We found no usable measurement for a conducting liner, a residue or a compound's join. As a second code, SIESTA with TBtrans repeated 88 of our smaller junctions in PBEsol, on the same structures and by the same formula. Of those, 53 had a liner or residue, and 81 were drawn at random. It gave no result on 2 more. It hadn't finished 2 more. Our DFT code's whole resistance differed from SIESTA's by a median 1.9%, and by at most 17%.", "adhesion": "Works of adhesion missed our lab check, on 12 similar pairs, nearly all with Cu. Clean cells at 0 K differed from the measurements, most of which were made hot, by 99% of their size on average (10 too high).", "our_tests_of_these_stacks": "In 12 stacks, longer leads with refined k-points moved the resistance by under 4%, but by 9% through graphene. In eight, denser k-points moved the work by under 1%. The structure is far less sure. Nearly tied forms have differed twofold in resistance. In ten such joins a repeat of 1.6 to 2 times the area, with nearly the same amount, changed the resistance by a median 11% and by up to 33%. It changed the work by a median 11% and by up to 43%, except that the weakest join's doubled. Those changes include any misses of the searches. In 12 drawn at random, a search of twice the effort from another seed ended over 0.01 J/m² lower twice and higher twice, by up to 0.09 J/m² (about 4% of a typical work). ", "limits": "A join with foreign atoms is in the lowest form that was found with the conductors' faces free to rearrange, and not as a process would leave it. Leads of one conductor are aligned or twinned, so their clean join has no ordinary grain boundary and little or no resistance, whereas two conductors' has its own. The repeat is too small for wide islands. Semilocal functionals can make an oxide or a halide conduct too well."}, "layers_in_r²SCAN": {"lower Mo": {"crystal": "bcc", "surface_cells": 14, "principal_strains_in_the_plane_percent": [-0.3, -1.3], "strain_along_the_normal_percent": 0.8}, "C": {"atoms": {"C": 7}, "atoms_per_nm2": 7.2, "range_of_their_heights_A": 0.18}, "upper Ru": {"crystal": "hcp", "surface_cells": 15, "principal_strains_in_the_plane_percent": [1.4, 0.3], "strain_along_the_normal_percent": -0.5, "least_angle_between_its_closest_rows_and_those_of_the_crystal_below_deg": 11}, "atoms_added_to_the_lower_and_the_upper_lead's_perfect_face": [-2, 0]}, "resistance": {"by_method": {"r²SCAN": {"specific_resistance_fOhm_m2": 1.19, "conductance_per_fOhm_m2": 0.5215, "perfect_crystal's_ballistic_conductance_per_fOhm_m2": {"lower Mo": 1.18, "upper Ru": 1.67}, "percent_of_channels_reflected": {"lower Mo": 55.8, "upper Ru": 68.7}, "percent_that_must_reflect_for_want_of_a_channel_at_the_same_wavevector_of_this_cell": {"lower Mo": 0.0, "upper Ru": 29.0}, "change_in_the_resistance_on_every_other_k_point_percent": -0.7}, "PBEsol": {"specific_resistance_fOhm_m2": 1.15, "conductance_per_fOhm_m2": 0.5378, "perfect_crystal's_ballistic_conductance_per_fOhm_m2": {"lower Mo": 1.22, "upper Ru": 1.66}, "percent_of_channels_reflected": {"lower Mo": 55.9, "upper Ru": 67.5}, "percent_that_must_reflect_for_want_of_a_channel_at_the_same_wavevector_of_this_cell": {"lower Mo": 0.0, "upper Ru": 26.0}, "change_in_the_resistance_on_every_other_k_point_percent": -0.8}, "LAK": {"specific_resistance_fOhm_m2": 1.25, "conductance_per_fOhm_m2": 0.5034, "perfect_crystal's_ballistic_conductance_per_fOhm_m2": {"lower Mo": 1.14, "upper Ru": 1.68}, "percent_of_channels_reflected": {"lower Mo": 55.8, "upper Ru": 70.0}, "percent_that_must_reflect_for_want_of_a_channel_at_the_same_wavevector_of_this_cell": {"lower Mo": 0.0, "upper Ru": 32.0}, "change_in_the_resistance_on_every_other_k_point_percent": -0.3}}, "range_across_methods_as_percent_of_their_mean": 8.5, "what_it_adds_to_a_via_of_10_by_10_nm_in_r²SCAN_ohm": 11.9}, "adhesion": {"the weakest cut": {"work_of_separation_J_m2": {"r²SCAN": 4.53, "PBEsol": 4.91, "RPBE": 3.82}, "C_atoms_on_each_half": {"lower": 7, "upper": 0}, "outer_layers_of_each_relaxed_half_ending_at_its_face": {"lower": "14 Mo / 2 C / 12 Mo + 5 C (over 1.1 Å)", "upper": "15 Ru / 15 Ru / 15 Ru"}, "work_functions_of_the_parted_faces_in_r²SCAN_eV": {"lower half": 4.67, "upper half": 4.92}}}, "other_low_forms": [{"r²SCAN_energy_over_the_given_form_J_m2": 0.009, "r²SCAN_specific_resistance_fOhm_m2": 1.12}, {"r²SCAN_energy_over_the_given_form_J_m2": 0.034, "r²SCAN_specific_resistance_fOhm_m2": 1.15}], "with_copper_for_comparison": {"Cu(111) | about 7.5 C atoms per nm² | Cu(111)": {"specific_resistance_fOhm_m2": {"r²SCAN": 0.567, "PBEsol": 0.557, "LAK": 0.581}, "work_of_separation_J_m2": {"r²SCAN": 2.4, "PBEsol": 2.69, "RPBE": 1.56}}}, "bonds_and_charges_in_r²SCAN": {"C": {"its_atoms": {"C": {"atoms": 7, "mean_bader_charge_e": -1.5}}, "their_neighbours": {"C-C": {"shortest_A": 2.89}, "C-Mo": {"shortest_A": 2.02, "within_2.65_A": {"for_each_atom": 6.3, "mean_A": 2.18}}, "C-Ru": {"shortest_A": 3.12}}, "the_leads'_atoms_that_it_touches_beyond_that_range": {"Mo": {"atoms": 24, "mean_bader_charge_e": 0.55}}}, "the leads' deeper relaxed planes": {"lower Mo": {"Mo": {"atoms": 15, "mean_bader_charge_e": 0.02}}, "upper Ru": {"Ru": {"atoms": 30, "mean_bader_charge_e": 0.0}}}, "net_bader_charge_e_per_nm2": {"C": -10.9}}, "notes": ["From the bottom up, the repeat's layers of atoms around the C are 14 Mo / 14 Mo / 7 C / 12 Mo / 15 Ru, with 2.3, 1.4, 0.9 and 2.2 Å between their mean heights. The plane there that the fewest bonds between the leads' atoms cross has 63% as many as in the lower crystal, counting a bond as fading from 2.77 to 3.1 Å.", "On parting, 3 Mo of the leads moved by over 1 Å (up to 1.3), and the work includes whatever that rebuilding gains."], "structure": {"about": "The relaxed slab. Its first 28 atoms and its next 30 are perfect crystal, which the lower and the upper lead continue.", "cell_A": [[8.1493, 0.0, 0.0], [1.434, 11.8575, 0.0], [0.0, 0.0, 34.0]], "atoms_A": [["Mo", 6.026, 1.694, 8.745], ["Mo", 6.915, 4.235, 8.745], ["Mo", 7.805, 6.776, 8.745], ["Mo", 8.694, 9.317, 8.745], ["Mo", 0.0, 0.0, 8.745], ["Mo", 0.889, 2.541, 8.745], ["Mo", 1.779, 5.082, 8.745], ["Mo", 2.668, 7.623, 8.745], ["Mo", 3.558, 10.164, 8.745], ["Mo", 3.013, 0.847, 8.745], ["Mo", 3.902, 3.388, 8.745], ["Mo", 4.792, 5.929, 8.745], ["Mo", 5.681, 8.47, 8.745], ["Mo", 6.57, 11.011, 8.745], ["Mo", 7.532, 2.117, 6.5], ["Mo", 8.422, 4.658, 6.5], ["Mo", 1.162, 7.199, 6.5], ["Mo", 2.051, 9.74, 6.5], ["Mo", 1.506, 0.423, 6.5], ["Mo", 2.396, 2.964, 6.5], ["Mo", 3.285, 5.505, 6.5], ["Mo", 4.175, 8.046, 6.5], ["Mo", 5.064, 10.587, 6.5], ["Mo", 4.519, 1.27, 6.5], ["Mo", 5.409, 3.811, 6.5], ["Mo", 6.298, 6.352, 6.5], ["Mo", 7.187, 8.893, 6.5], ["Mo", 8.077, 11.434, 6.5], ["Ru", 8.426, 2.385, 24.251], ["Ru", 5.71, 2.385, 24.251], ["Ru", 2.993, 2.385, 24.251], ["Ru", 1.65, 4.756, 24.251], ["Ru", 7.083, 4.756, 24.251], ["Ru", 4.367, 4.756, 24.251], ["Ru", 3.024, 7.128, 24.251], ["Ru", 8.457, 7.128, 24.251], ["Ru", 5.74, 7.128, 24.251], ["Ru", 4.397, 9.499, 24.251], ["Ru", 1.681, 9.499, 24.251], ["Ru", 7.114, 9.499, 24.251], ["Ru", 4.336, 0.013, 24.251], ["Ru", 1.62, 0.013, 24.251], ["Ru", 7.053, 0.013, 24.251], ["Ru", 7.065, 1.591, 26.373], ["Ru", 4.349, 1.591, 26.373], ["Ru", 1.632, 1.591, 26.373], ["Ru", 8.439, 3.963, 26.373], ["Ru", 5.722, 3.963, 26.373], ["Ru", 3.006, 3.963, 26.373], ["Ru", 1.663, 6.334, 26.373], ["Ru", 7.096, 6.334, 26.373], ["Ru", 4.379, 6.334, 26.373], ["Ru", 3.036, 8.706, 26.373], ["Ru", 8.469, 8.706, 26.373], ["Ru", 5.753, 8.706, 26.373], ["Ru", 4.41, 11.077, 26.373], ["Ru", 1.693, 11.077, 26.373], ["Ru", 7.126, 11.077, 26.373], ["Mo", 1.682, 0.333, 15.612], ["Mo", 5.564, 7.164, 15.757], ["Mo", 4.928, 9.874, 15.777], ["Mo", 4.678, 1.225, 15.559], ["Mo", 5.019, 4.445, 15.761], ["Mo", 8.272, 5.765, 15.672], ["Mo", 7.487, 8.891, 15.635], ["Mo", 8.339, 11.449, 15.615], ["Mo", 7.606, 2.257, 15.576], ["Mo", 2.247, 3.136, 15.601], ["Mo", 2.822, 6.567, 15.646], ["Mo", 2.112, 9.383, 15.595], ["Mo", 3.03, 0.96, 13.12], ["Mo", 4.056, 3.293, 13.275], ["Mo", 4.696, 5.985, 13.283], ["Mo", 5.619, 8.501, 13.202], ["Mo", 6.575, 10.971, 13.423], ["Mo", 6.149, 1.52, 13.131], ["Mo", 6.982, 4.157, 13.433], ["Mo", 7.705, 6.876, 13.245], ["Mo", 8.691, 9.362, 13.229], ["Mo", 1.507, 11.822, 13.298], ["Mo", 0.945, 2.45, 13.163], ["Mo", 1.744, 5.061, 13.355], ["Mo", 2.569, 7.691, 13.155], ["Mo", 3.615, 10.189, 13.31], ["Mo", 4.546, 1.254, 10.963], ["Mo", 5.416, 3.824, 11.027], ["Mo", 6.273, 6.34, 11.002], ["Mo", 7.178, 8.914, 10.995], ["Mo", 8.091, 11.404, 10.981], ["Mo", 7.555, 2.113, 10.979], ["Mo", 8.396, 4.668, 11.013], ["Mo", 1.129, 7.186, 10.968], ["Mo", 2.054, 9.749, 10.991], ["Mo", 1.519, 0.393, 10.97], ["Mo", 2.394, 3.005, 10.982], ["Mo", 3.263, 5.498, 10.993], ["Mo", 4.166, 8.054, 10.973], ["Mo", 5.075, 10.597, 11.005], ["Ru", 6.983, 1.538, 17.89], ["Ru", 4.307, 1.633, 17.937], ["Ru", 1.574, 1.634, 17.847], ["Ru", 8.471, 3.993, 17.857], ["Ru", 5.798, 3.894, 17.997], ["Ru", 3.023, 3.984, 17.891], ["Ru", 1.619, 6.305, 17.942], ["Ru", 7.122, 6.336, 17.934], ["Ru", 4.373, 6.311, 17.915], ["Ru", 3.084, 8.682, 17.862], ["Ru", 8.553, 8.699, 17.916], ["Ru", 5.817, 8.692, 17.931], ["Ru", 4.397, 11.136, 17.924], ["Ru", 1.73, 11.071, 17.744], ["Ru", 7.073, 11.048, 17.797], ["Ru", 8.401, 2.373, 19.996], ["Ru", 5.696, 2.362, 20.052], ["Ru", 2.972, 2.399, 20.026], ["Ru", 1.663, 4.746, 20.004], ["Ru", 7.1, 4.765, 20.028], ["Ru", 4.386, 4.756, 20.047], ["Ru", 3.031, 7.133, 20.031], ["Ru", 8.454, 7.145, 20.028], ["Ru", 5.727, 7.125, 20.05], ["Ru", 4.41, 9.513, 20.003], ["Ru", 1.728, 9.512, 19.991], ["Ru", 7.156, 9.512, 20.0], ["Ru", 4.333, 0.023, 20.004], ["Ru", 1.599, 0.025, 20.017], ["Ru", 8.484, 11.836, 19.981], ["Ru", 7.065, 1.575, 22.128], ["Ru", 4.336, 1.586, 22.14], ["Ru", 1.622, 1.591, 22.122], ["Ru", 8.443, 3.957, 22.118], ["Ru", 5.729, 3.963, 22.149], ["Ru", 3.006, 3.97, 22.14], ["Ru", 1.661, 6.332, 22.13], ["Ru", 7.098, 6.339, 22.138], ["Ru", 4.379, 6.338, 22.142], ["Ru", 3.044, 8.709, 22.136], ["Ru", 8.482, 8.717, 22.144], ["Ru", 5.764, 8.715, 22.121], ["Ru", 4.407, 11.083, 22.131], ["Ru", 1.693, 11.076, 22.126], ["Ru", 7.125, 11.078, 22.127], ["C", 5.725, 2.845, 14.683], ["C", 3.336, 4.763, 14.634], ["C", 0.515, 3.908, 14.742], ["C", 3.934, 8.309, 14.767], ["C", 4.9, 11.559, 14.667], ["C", 1.0, 7.639, 14.807], ["C", 6.395, 5.699, 14.63]]}, "run_times": ["r²SCAN relaxation of a bulk crystal, in our DFT code, 2 runs (1 to 2 atoms): 4 to 7 s each on 8 vCPUs (AMD EPYC).", "r²SCAN relaxation of the bulk crystals on their common plane lattice, in our DFT code (2 atoms): 42 s on 16 vCPUs (Intel Xeon 6975P-C).", "search for the stack's forms with the learned potentials PET-MAD-XS and PET-MAD, 10 runs (150 to 152 atoms): 1,348 to 6,043 s each on 16 vCPUs (AMD EPYC, Intel Xeon).", "r²SCAN relaxation of the stack, in our DFT code, 4 runs (150 atoms): 38 to 63 s each on one H100.", "r²SCAN single point of a strained bulk crystal, in our DFT code, 2 runs (1 to 2 atoms): 43 to 63 s each on 16 vCPUs (AMD EPYC 9755, Intel Xeon 6975P-C).", "r²SCAN relaxation of the stack, in our DFT code, 10 runs (149 to 152 atoms): 436 to 1,888 s each on 32 vCPUs (AMD EPYC, AMD EPYC 9755, Intel Xeon).", "r²SCAN single point, in our DFT code, 2 runs (150 atoms): 2,067 to 2,853 s each on 32 vCPUs (Intel Xeon).", "r²SCAN single point, in our DFT code (150 atoms): 103 s on one H100.", "search for the weakest cut with the learned potentials PET-MAD-XS and PET-MAD, 4 runs (150 atoms): 264 to 549 s each on 16 vCPUs (AMD EPYC, Intel Xeon).", "r²SCAN relaxation of one of the parted halves, in our DFT code, 22 runs (56 to 94 atoms): 75 to 632 s each on 16 vCPUs (AMD EPYC, Intel Xeon).", "r²SCAN single point, in our DFT code, 2 runs (75 atoms): 1,402 to 2,313 s each on 16 vCPUs (AMD EPYC, Intel Xeon).", "PBEsol relaxation of a bulk crystal, in our DFT code, 2 runs (1 to 2 atoms): 6 to 10 s each on 8 vCPUs (AMD EPYC).", "PBEsol single point, in our DFT code, 2 runs (75 atoms): 388 to 1,015 s each on 16 vCPUs (AMD EPYC, Intel Xeon).", "RPBE relaxation of a bulk crystal, in our DFT code, 2 runs (1 to 2 atoms): 6 to 7 s each on 8 vCPUs (AMD EPYC).", "RPBE single point, in our DFT code, 2 runs (75 atoms): 565 to 1,178 s each on 16 vCPUs (AMD EPYC, Intel Xeon).", "PBEsol single point, in our DFT code (150 atoms): 47 s on one H100.", "RPBE single point, in our DFT code (150 atoms): 56 s on one H100.", "r²SCAN transmission in our DFT code, 3 runs (310 atoms): 209 to 224 s each on one H100.", "PBEsol transmission in our DFT code (310 atoms): 180 s on one H100.", "LAK transmission in our DFT code (310 atoms): 281 s on one H100."]}